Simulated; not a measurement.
{"formula": "La3RuAu2", "space_group": "Cmmm", "property": "optical response and colour of a metal", "method": {"name": "r²SCAN", "program": "dft", "known_error": "In our tests on 21 metals, its reflectance near 633 nm missed the measured one by 4 percentage points in the median, but by 19 to 28 in copper, TiN and AuAl₂, and in an earlier test by 38 in VN."}, "notes": ["The spectrum is that of independent particles, without local fields or spin–orbit coupling. The free electrons' damping isn't calculated, but taken as 0.1 eV. The transitions between bands are smeared by 0.1 eV, and their lifetimes, which would smooth peaks and dips, are left out.", "A reflectance is a flat surface's at normal incidence, and the colour is that of its mirror reflection in daylight. They and ε are means over polarisations. The film is free-standing and has that mean ε, and the sunlight is AM1.5G. The sphere is far smaller than the wavelength, and a value for a range is a mean over photon energy.", "r²SCAN puts the filled d bands of Au too high, so any transitions from them begin too low, in a true metal by some tenths of an eV. r²SCAN misplaces the f levels of La, so the transitions from or to them are unreliable.", "The lowest plasmon is taken as the first energy at which ε₁ rises through zero with an ε₂ under 2, or under 5 if that zero is sharp. The strongest peak of energy loss can lie far higher. Over 8 eV ε₁ often grazes zero, so the plasmon can be many eV wide, and another zero could have counted. Its energy hasn't been tested against measurement."], "values": {"unscreened_plasma_energy_of_free_electrons_eV": 3.78, "least_unscreened_plasma_energy_over_polarisations_eV": 3.57, "polarisation_of_plasmon_and_onset": "none, as they are those of the mean ε", "lowest_plasmon_eV": 10.97, "interband_onset_eV": null, "reflectance_percent": {"450 nm": 51, "550 nm": 58, "633 nm": 57, "650 nm": 57}, "permittivity_at_633_nm": {"ε1": -2.3, "ε2": 22}, "interband_ε2": {"0.5 eV": 85, "0.75 eV": 45, "1 eV": 23, "1.25 eV": 18, "1.5 eV": 19, "2 eV": 21, "3 eV": 11, "5 eV": 8.6}, "plasmonic_quality_−ε1/ε2_at_633_nm": 0.11, "colour_CIELAB": {"L*": 80, "a*": -2, "b*": 5, "C*": 5}, "sunlight_absorbed_by_an_opaque_piece_percent": 41, "daylight_through_a_10_nm_film_percent": 24, "width_of_hyperbolic_range_eV": 0.0, "absorption_of_a_small_sphere_in_water_um2_per_um3": {"400 to 700 nm": 18, "700 to 1350 nm": 6.4}, "mean_interband_ε2_from_800_to_2500_nm": 33}, "structure": {"cell": {"a": 5.276, "b": 15.472, "c": 7.461}, "sites": [["La", "4k", 0, 0, 0.2354], ["La", "8n", 0, 0.3263, 0.2349], ["Ru", "4i", 0, 0.1814, 0], ["Au", "2b", 0.5, 0, 0], ["Au", "2c", 0.5, 0, 0.5], ["Au", "4j", 0, 0.1594, 0.5]], "relaxed_in": "r²SCAN", "starting_structure": "a calculated one from the Alexandria database"}, "ground_state": {"method": "r²SCAN", "program": "dft", "energy_above_hull_meV_per_atom": 73, "magnetic_order": "none"}, "notes_on_the_results": {"notes": ["The free electrons' plasma energy is 3.78 eV (3.8 along a, 3.6 along b and 3.9 along c). The mean ε₁ first rises through zero at 1.43 eV, but with an ε₂ of 19 that is too damped to count as a plasmon. The lowest zero that is sharp, or has little loss, is the plasmon at 10.97 eV.", "Up to 8 eV, the mean ε₂ of the transitions between bands has a local peak of 23 at 1.8 eV. It is already over 1 at 0.3 eV, the lowest energy that is looked at, so no onset is given. A clear window, in which it stays under 1 just above the plasmon, is looked for only where the plasmon lies under 5 eV.", "At 633 nm, depending on the polarisation, it reflects 55% along a, 57% along b and 59% along c, a contrast of 3 points by the unrounded values.", "The absorption of a small sphere of it in water has no strong, clear peak between 0.5 and 5 eV, but rises to 54 μm² per μm³ by 5 eV. The sphere's plasmon needs ε₁ near −3.5 and a small ε₂.", "From 4.80 eV to 5.16 eV, ε₁ is negative for one polarisation and positive for another, and that is the widest of several such stretches. But to count as hyperbolic it has to be larger in size than ε₂ in both, and no such range is 0.05 eV wide. Within that stretch it comes nearest at 4.92 eV, where ε is 0.53 + 9.0i along a, −0.48 + 8.9i along b and 0.09 + 7.9i along c."]}, "run_times": {"this_property": ["r²SCAN single point with independent-particle optics (12 atoms, 192 k-points, 96-point k-mesh for the optics, 256 bands, k·p interpolation between the k-points): 3.5 min on 4 vCPUs (AMD EPYC)."]}}